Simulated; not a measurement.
{"formula": "Ag2TcO2F4", "space_group": "C2/m", "property": "magnetic ground state among collinear orders", "method": {"name": "r²SCAN", "program": "dft", "known_error": "On insulators without a U in our tests, it told rightly whether a magnet has a net moment or is an antiferromagnet in 124 of 135, missed measured ordered moments by 0.4 μB on average, and gave an order to 9 of 22 that really have none. Its competing phases and elements may have used any of our builds. Put on one zero, their energies agreed within 0.13 meV per atom in nine of ten, but about one magnetic run in fifty ended in another state."}, "notes": ["The moments are spins alone, and a site's is that within a sphere whose radius is about 0.4 of its atom's shortest bond. That holds only a third to three quarters of a 4d or 5d ion's spin."], "caution": "Some of these results are doubtful; see the notes after them.", "values": {"magnetic_order": "ferromagnetic", "kind_of_order_is_decided_in_this_method": false, "net_moment_μB_per_formula_unit": 1.0, "magnetisation_T": 0.092, "site_moments_μB": {"Tc": 0.57, "O": -0.06, "F": 0.05}, "list_of_orders": [{"order": "spins opposed in all of the Tc–Tc pairs at 4.90 Å, all at 5.37 Å and half at 5.57 Å", "energy_meV_per_magnetic_atom": -0.2}, {"order": "spins opposed in none of the Tc–Tc pairs at 4.90 Å, all at 5.37 Å and half at 5.57 Å", "energy_meV_per_magnetic_atom": -0.1}, {"order": "spins opposed in all of the Tc–Tc pairs at 4.90 Å, none at 5.37 Å and all at 5.57 Å", "energy_meV_per_magnetic_atom": -0.1}, {"order": "parallel spins", "energy_meV_per_magnetic_atom": 0}]}, "structure": {"cell": {"a": 5.367, "b": 9.766, "c": 4.897, "beta": 98.22}, "sites": [["Ag", "4h", 0.5, -0.1672, 0.5], ["Tc", "2a", 0, 0, 0], ["O", "4i", 0.2788, 0, 0.2402], ["F", "8j", 0.1415, 0.1421, 0.788]], "relaxed_in": "r²SCAN", "starting_structure": "a calculated one from the Alexandria database"}, "ground_state": {"method": "r²SCAN", "program": "dft", "energy_above_hull_meV_per_atom": 27}, "notes_on_the_results": {"notes": ["By their coarse meshes of k-points, the list's energies can be several meV off.", "The lowest orders that were compared lie within 1 meV per magnetic atom of each other, so in this method the crystal would order only below about 10 K, if at all, unless other pairs of spins couple more strongly.", "The magnetic order is undecided, since the lowest states are too close to rank with confidence. One of them has opposed spins and no net moment, and the values are for another.", "This is the lowest state found from 22 collinear starts. The list's distances and energies, per Tc, are from rougher runs with fewer k-points, on one structure close to the final one. The differences below zero are too small for those runs to tell, and the lowest had no final run. The gap depends on the order: in r²SCAN and on the same k-points, another tied state, with opposed spins and no net moment, has a gap that is 0.13 eV wider. In the rougher runs, an opposed order at −0.1 meV per Tc has a gap in r²SCAN that is 0.18 eV wider than parallel spins'. The list leaves out further states, from 0.0 up.", "Parallel spins gain 299 meV per Tc by a distortion that changes the crystal's symmetry, to which an opposed order led.", "Without a U, the gap in r²SCAN of a compound with moments on an open d shell can be several times too narrow."]}}